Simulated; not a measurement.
{"property": "core-level binding energies and their shifts (XPS)", "surface": "bare β-Si₃N₄(0001)", "species": "N2 (nitrogen), adsorbed whole. 1 of its N is bonded to 1 Si of the surface.", "structure_from": "r²SCAN+rVV10 in our DFT code relaxed it, after a search with a learned potential. It's the lowest structure found in which the adsorbate stays whole, and its reactions, which may lead lower, weren't searched for. In that functional it lies at -0.62 eV from the clean slab and the free adsorbate.", "series": ["Core levels after adsorption of light diatomic gases on bare β-Si₃N₄(0001), changing the molecule", "Core levels after adsorption of N2 on β-Si₃N₄(0001), changing how the surface is ended"], "slab": "The slab was cut from the bulk crystal, with five atomic planes. Its lowest layers are held at the bulk's places, and their cut bonds are capped with H. Its top was annealed with the learned potential PET-MAD-S 1.6, and r²SCAN+rVV10 then chose among several forms. Here its cell has 45 Si, 62 N and 18 H in all, on 1.50 nm², which makes 0.67 of the added species per nm². This is the cleaved face, whose threefold Si and twofold N atoms have states in the gap. The crystal's own narrow channels run straight through the slab, to its held back. The clean face is metastable, as a rearranged form of a slab of 123 atoms lies about 1.5 eV lower in r²SCAN+rVV10.", "definition": "A binding energy is the energy that takes one electron out of that atom's core shell, with the other electrons relaxed and the nuclei held, as in the main line of an X-ray photoelectron spectrum (XPS). It counts from the clean face's vacuum level, with the substrate's own lines held where they are on the clean face, as spectra are aligned in practice. A measured spectrum counts from the sample's Fermi level, and so lies several eV lower, so it's the distances between the lines here, the substrate's included, that compare with one. A shift is this line less the other, so that a positive one is a higher binding energy. Its initial-state part is the change in the depth of the shell's Kohn–Sham level without a hole, and its final-state part is the rest, which is negative where the hole is better screened. Satellites, multiplets and vibrations are left out.", "method": "Plane-wave PAW DFT in VASP 6.6.1, in r²SCAN, HSE06 and PBEsol, all on that one structure, with a cutoff of 450 eV, real-space projectors, Gaussian smearing of 0.05 eV, the Γ point, and the Coulomb kernel cut off across the vacuum. The PAW files are Si_GW, N_GW and H. Each energy is the difference of two self-consistent total energies, with and without the hole (ΔSCF). The hole is spherical and has no spin, and the rest of the core is frozen. The runs have no spin. The electron leaves the slab. Our own classical correction turns the thin slab, with a hole in every cell, into a thick solid with one hole. It treats the hole as a charge in a layered dielectric (after Komsa and Pasquarello, Phys. Rev. Lett. 110, 095505, 2013), whose permittivity is the slab's own answer to a field in r²SCAN. With a hole the bands' fillings are held, with few or no empty bands, so VASP's warnings of too few bands and of their order are expected. The energy is minimised until a step gains under 3 meV, or for at most 16 steps (twice, if those still gain over 30), in PBEsol from the ground state's orbitals, and then in each other functional from the last one's. That aims at the state which grows out of the ground state, though where the hole pulls an empty level down, electrons can drift into it. Charges are Bader's, from critic2, and count the hole's own. They're only a rough guide to a shift, since a hole makes its atom's basin swell, and the border between two atoms of one element moves easily. So a species' gain of Bader electrons overstates what the hole draws from the slab, most of all where its atom is bonded to the surface. A bond here is a distance within about 0.4 Å of the sum of two covalent radii.", "scale": "The calculation gives only differences, so each functional is made to match one measured line of each element, which no shift depends on: N 1s at 405.52 eV in NH3 gas (as given by Jana and Herbert, 2023); Si 2p3/2 at 107.1 eV in SiH4 gas (our estimate from the 107.3 eV that Ozaki et al., 2016 give for Si 2p, which we take for the doublet's centre).", "known_errors": "Our lab check was on OH, water and small molecules on oxides, half of them on TiO₂. r²SCAN missed 14 measured shifts between two lines of one element in one sample by 0.30 eV on average, or 11% of their mean size (HSE06 by 0.31 eV and PBEsol by 0.29 eV), and by 1.1 at most, and had the right sign in 14 of the 14 of 0.2 eV or more. It missed 4 distances between lines of unlike elements by 0.34 eV on average, or 0.16% (HSE06 by 0.26 eV and PBEsol by 0.53 eV), and by 0.5 at most. That met our own marks. It had no case like this one, with such a species on this sort of substrate, so these values' errors may be larger. On the molecules by which we chose the PAW files, r²SCAN's shifts differed on average from those of all-electron PySCF, whose whole core relaxes, by 0.04 eV for N (1%; 8 molecules; 0.02 eV in the final-state part alone) and 0.18 eV for Si (7%; 6 molecules; 0.11 eV in the final-state part alone). In tests on a few insulators and semiconductors, a line moved by 0.03 eV on average and 0.16 at most with the holes twice as far apart, at the same coverage (21 holes, in PBEsol); by 0.03 eV on average and 0.10 at most with a thicker slab (9 holes, in PBEsol); by 0.01 eV on average and 0.08 at most with a finer k-mesh (15 holes, in PBEsol); by 0.03 eV on average and 0.13 at most with a cutoff of 600 eV and exact projectors (9 holes, in r²SCAN). Between our thin slabs of one compound, the distance of the substrate's own lines from each other varies by up to about 0.4 eV (0.7 in SrTiO₃). No shift of a surface species from a free molecule was checked against measurements, and such a one also has the error of the face's vacuum level. The lines are for this coverage, and include the field of the species in the other cells. In three PBEsol tests outside metals, a quarter of the coverage moved a line by 0.14 to 0.37 eV, or 14 to 27% of the species' change to the vacuum level. A line also depends on its structure: bonds 0.02 Å shorter moved one molecule's Hf 4f by 0.22 eV.", "substrate": {"about": "Its own lines are of a hole on one atom near the clean slab's middle, which is only 3 Å under its outermost atoms, moved by their initial-state shifts to the mean of that element's atoms there.", "binding_energy_eV": {"Si 2p3/2": {"r²SCAN": 106.81, "HSE06": 106.81, "PBEsol": 106.73}, "N 1s": {"r²SCAN": 402.64, "HSE06": 402.66, "PBEsol": 402.81}}, "standard_deviation_of_those_atoms'_levels_in_r²SCAN_eV": {"Si": 0.15, "N": 0.25}, "electronic_permittivity_in_the_slab's_middle_in_r²SCAN": 4.3, "change_of_the_vacuum_level_from_the_clean_face's_in_r²SCAN_eV": -0.34}, "lines": [{"line": "N 1s", "atom": "N1", "which_is": "N in N2, bonded to N, and to Si of the surface", "atoms_like_it_with_itself": 1, "bond_lengths_ang": {"N": [1.09], "surface Si": [2.0]}, "height_over_the_clean_face's_outermost_heavy_atom_ang": 1.2, "binding_energy_eV": {"r²SCAN": null, "HSE06": null, "PBEsol": null}}, {"line": "N 1s", "atom": "N2", "which_is": "N in N2, bonded to N", "atoms_like_it_with_itself": 1, "bond_lengths_ang": {"N": [1.09]}, "height_over_the_clean_face's_outermost_heavy_atom_ang": 2.3, "binding_energy_eV": {"r²SCAN": null, "HSE06": null, "PBEsol": null}}, {"line": "Si 2p3/2", "atom": "Si3", "which_is": "surface Si bonded to 3 N, and to N of the species", "atoms_like_it_with_itself": 1, "bond_lengths_ang": {"N": [1.61, 1.71, 1.77], "species N": [2.0]}, "height_over_the_clean_face's_outermost_heavy_atom_ang": -0.4, "binding_energy_eV": {"r²SCAN": 107.54, "HSE06": 107.62, "PBEsol": 107.42}, "shifts": [{"from": "the substrate's own line", "eV": {"r²SCAN": 0.73, "HSE06": 0.81, "PBEsol": 0.69}, "initial-state_part_in_r²SCAN_eV": 0.64, "final-state_part_in_r²SCAN_eV": 0.09}], "in_r²SCAN": {"bader_charge_without_and_with_the_hole_e": [3.03, 2.92], "correction_for_the_hole's_images_already_included_eV": 1.82}}], "agreement_of_the_functionals": {"shifts_whose_sign_they_agree_on": 1, "shifts_whose_sign_they_disagree_on": 0, "their_mean_span": "0.12 eV, or 16% of the shifts' mean size"}, "clean_face's_top_atoms'_binding_energies_in_r²SCAN_eV": ["N bonded to 3 Si, 0.0 Å deep: 404.16", "Si bonded to 3 N, 0.5 Å deep: 107.24", "N bonded to 2 Si, 0.2 Å deep: 401.74", "Si bonded to 4 N, 1.6 Å deep: 106.64", "N bonded to 3 Si, 1.7 Å deep: 402.12", "N bonded to 3 Si, 1.7 Å deep: 402.98"], "structure": {"about": "In Å, with z along the outward normal. The atoms with lines are numbered, and the rest of the species and the slab's nearest atoms follow.", "cell_ang": [[13.158, 0.0, 0.0], [-6.579, 11.395, 0.0], [0.0, 0.0, 20.0]], "atoms": ["N1 0.00 0.00 0.00", "N2 -0.41 -0.02 1.01", "Si3 1.16 0.13 -1.62", "N 2.00 1.49 -1.46", "N 0.09 -0.02 -2.94", "N 2.06 -1.35 -1.26", "N -2.09 1.04 -1.47", "Si 1.02 0.05 -4.41", "Si 2.53 2.24 -2.86", "Si 1.20 -2.78 -1.72", "Si 3.72 -1.38 -1.72", "Si -1.64 0.22 -2.88", "N -0.38 -2.75 -1.46", "N 2.02 1.46 -4.39", "N 2.05 -1.36 -4.38", "N 4.18 -0.32 -2.96"]}, "run_times": ["the ground state of a slab in VASP, in PBEsol and then r²SCAN and then HSE06, with its answer to a field (125 atoms): 879 s on 16 vCPUs (AMD EPYC).", "a core hole of a slab in VASP, in PBEsol and then r²SCAN and then HSE06, 3 runs (125 atoms): 778 to 1,280 s each on 16 vCPUs (AMD EPYC, Intel Xeon)."]}